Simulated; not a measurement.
{"material": "amorphous SiO₂/largely crystalline HfO₂ with an oxide layer of Ag", "family": "dipole layers between amorphous silica and largely crystalline hafnia", "design": {"dopant": "Ag", "codopant": null, "share": 50}, "added_cations_1e14_per_cm2": {"Ag": 7.26}, "method": "Learned potentials made this structure. NEP89 quenched the two films, and PET-MAD relaxed them, and then, with every mass set to 25 u, melted the middle of the stack at 5000 K, held it at 3200 K for 4.5 ps, cooled it to 1400 K in 9 ps and then to 100 K, and relaxed it. r²SCAN at 500 eV (PAW, Γ point, dipole correction) then relaxed it for up to 12 steps, towards 0.12 eV/Å. Atoms tagged 0 stayed where the potentials put them, and those tagged 2 moved as one body. The undoped stacks' and crystalline oxides' values were calculated beforehand in the DFT code, with the same PAW files. A threshold shift is the vacuum step of a blank, which is the same stack with a layer of HfO₂, less this stack's.", "check_against_measurements": "This method missed its check: for six elements, differences between mean shifts were 0.32 V off, where 0.25 was allowed and predicting no change gives 0.44. That supports a large change's direction, and not its size. The other quantities are unchecked. No measured shift was compared for Ag.", "limits": "There is no silicon channel, gate metal or fixed charge, and the layer was put at the interface by hand. The potentials have no explicit long-range electrostatics. PET-MAD's energies favour large dipoles more than r²SCAN's do, so it probably exaggerates differences between layers. The slab's free faces can set its gap. The melt's height is fixed by an assumed volume for each oxide, which the added thickness mostly repeats.", "note": "This is one small glass. Its step scatters from glass to glass by 0.6 to 1.2 V, depending on the layer, so only the mean of many is a prediction. A state's shares are as the DFT code divides it among the atoms, and another division would give other shares.", "zero_of_the_shifts": "The blank only adds HfO₂ to HfO₂, which should shift nothing, yet its vacuum step lies 0.26 ± 0.05 V from that of the stack with no layer, for an unknown cause. So the zero of these shifts is unsure by about that much, and those from the blank were mostly more negative than the measured ones.", "threshold_shift_of_all_cells_V": {"mean": -0.943, "standard_error": 0.082, "cells": 121, "mean_from_the_stack_with_no_layer": -0.669}, "r2SCAN": {"vacuum_step_hafnia_less_silica_eV": -0.412, "slab_gap_eV": 2.819, "highest_filled_state_shares": {"Si": 0.02, "O": 0.37, "Hf": 0.01, "Ag": 0.6}, "lowest_empty_state_shares": {"Si": 0.07, "O": 0.48, "Hf": 0.04, "Ag": 0.42}, "threshold_shift_V": -0.209, "largest_force_left_eV_per_angstrom": 0.11, "dopants": {"Ag": {"effective_coordination_number": 2.85, "oxygen_bond_angstrom": 2.247, "share_of_its_oxygens_on_Si": 0.61, "share_of_its_oxygens_on_Hf": 0.67}}, "Si_O_Si_bridges": 42, "oxygens_on_one_Si": 12, "O_O_bonds": 0}, "structure_from_the_learned_potentials": {"cell_angstrom": [10.5, 10.5, 29.0], "elements": "Si O O Si Si O O O O Si O O O Si O Si O Si O O O O Si O Si Si Si Si O O Si O O O Si Si Si Si O O O O Si O O O Si O O O O O O O O Si O O O O O O O O O Si O Si O Si O Si O O O Hf O O Hf O Hf Hf Hf O O Hf Hf O Hf O O O Hf O Hf O O O O O Hf Hf O O Hf O Hf O O O O O O Hf Hf O O Hf O O O O O Hf O Hf O O O Hf O Hf O O O Hf Hf O O Hf O O O O Ag O O Ag O Ag Ag Ag Ag Ag O Ag", "tags": "011110101110101011011100011100110011010010000101001111111101111000100001212211212121211222211211112122212211112111122122121122222212211212112121111111111111", "positions_angstrom": [[6.169, 8.598, 8.819], [7.57, 9.444, 13.76], [10.117, 2.93, 10.335], [8.351, 9.527, 10.354], [6.645, 4.737, 11.005], [3.147, 6.063, 7.06], [2.275, 5.528, 11.574], [7.966, 6.501, 6.317], [5.481, 8.06, 10.142], [6.416, 9.93, 12.735], [9.351, 4.222, 15.633], [3.481, 0.656, 8.48], [4.656, 6.238, 12.026], [1.668, 5.991, 7.75], [5.645, 0.722, 13.238], [1.436, 3.488, 6.451], [0.04, 8.374, 14.43], [7.472, 9.023, 15.341], [7.749, 8.847, 9.011], [0.995, 4.203, 14.176], [4.93, 1.498, 10.447], [0.846, 7.679, 11.793], [9.06, 3.06, 6.797], [9.16, 4.525, 7.441], [2.323, 1.757, 8.668], [9.283, 3.957, 11.287], [3.558, 5.081, 12.462], [1.958, 6.951, 10.853], [2.502, 4.258, 5.438], [5.231, 5.897, 5.66], [8.794, 6.674, 10.222], [7.812, 3.637, 10.674], [0.892, 1.212, 9.189], [1.892, 6.64, 9.23], [4.643, 7.771, 11.472], [10.063, 3.445, 14.358], [6.396, 6.218, 6.804], [1.201, 8.402, 13.253], [6.425, 4.864, 7.741], [9.197, 1.808, 7.83], [6.561, 4.686, 12.613], [5.918, 7.503, 7.66], [6.14, 3.351, 7.164], [2.119, 2.193, 7.115], [5.834, 2.175, 8.234], [2.943, 2.922, 9.625], [3.899, 4.96, 6.088], [3.142, 8.07, 10.979], [10.445, 3.09, 5.856], [4.702, 3.563, 6.415], [2.564, 7.79, 13.829], [3.81, 3.498, 12.042], [9.694, 5.503, 10.944], [9.371, 3.675, 12.871], [5.292, 8.724, 12.601], [4.278, 3.01, 10.572], [5.334, 4.191, 10.185], [9.222, 0.366, 10.012], [7.493, 2.953, 6.282], [3.471, 4.956, 14.06], [7.252, 6.152, 10.437], [9.014, 8.144, 10.936], [10.163, 1.84, 14.554], [9.209, 6.753, 8.648], [0.376, 6.528, 6.83], [5.028, 0.92, 8.898], [7.181, 10.092, 11.308], [9.854, 1.72, 9.313], [5.696, 10.062, 8.398], [9.309, 6.097, 7.2], [1.32, 4.409, 7.811], [2.374, 4.244, 15.043], [7.435, 9.974, 21.744], [7.609, 3.08, 17.723], [2.181, 2.239, 23.51], [5.685, 3.61, 22.034], [5.7, 3.238, 19.952], [0.316, 8.3, 17.73], [3.937, 6.194, 23.137], [4.106, 8.368, 17.676], [2.185, 3.609, 22.037], [2.236, 1.359, 16.937], [9.184, 8.86, 22.037], [0.269, 0.48, 17.102], [5.688, 5.048, 23.561], [5.478, 9.776, 17.847], [0.66, 7.329, 19.42], [7.433, 7.448, 21.553], [0.437, 6.195, 23.137], [0.432, 7.447, 21.553], [9.185, 7.49, 23.51], [5.621, 8.749, 19.889], [0.124, 10.453, 15.027], [5.687, 10.299, 23.56], [2.038, 4.519, 18.266], [0.625, 3.03, 17.745], [8.129, 5.936, 18.278], [9.23, 3.388, 19.801], [2.182, 7.489, 23.512], [1.098, 10.052, 13.089], [2.184, 8.859, 22.038], [7.437, 6.195, 23.136], [3.93, 7.447, 21.554], [9.285, 8.371, 19.832], [0.435, 0.946, 23.135], [0.435, 9.973, 21.747], [0.396, 1.96, 19.475], [2.495, 6.153, 19.276], [8.791, 9.798, 15.993], [2.186, 8.578, 19.959], [0.431, 2.197, 21.551], [2.259, 5.202, 16.344], [7.436, 8.932, 18.083], [9.175, 4.361, 17.741], [7.288, 7.355, 19.378], [9.185, 10.298, 23.56], [3.928, 2.197, 21.551], [7.433, 2.15, 19.441], [0.437, 4.724, 21.747], [2.186, 10.298, 23.561], [3.643, 3.263, 17.968], [5.682, 2.24, 23.506], [2.005, 3.415, 20.002], [3.989, 7.472, 19.439], [2.188, 5.047, 23.562], [3.935, 0.946, 23.135], [9.182, 2.24, 23.506], [3.935, 4.723, 21.747], [5.683, 7.49, 23.509], [9.185, 3.611, 22.035], [4.063, 0.715, 17.53], [7.436, 0.946, 23.133], [3.934, 9.973, 21.747], [2.088, 0.014, 15.483], [0.213, 5.531, 18.514], [5.684, 8.861, 22.036], [4.106, 1.95, 19.362], [7.43, 2.199, 21.55], [5.92, 0.835, 19.164], [9.385, 9.664, 18.015], [9.186, 5.049, 23.56], [7.518, 7.442, 15.551], [7.436, 4.726, 21.745], [9.144, 0.785, 19.28], [1.289, 0.333, 11.193], [2.678, 2.724, 15.485], [2.137, 1.059, 19.085], [4.229, 8.56, 15.002], [5.587, 6.271, 19.201], [1.897, 7.542, 16.197], [6.909, 6.111, 14.099], [3.673, 0.673, 14.1], [5.695, 4.529, 17.792], [9.677, 6.509, 15.34], [6.073, 9.663, 15.909], [6.322, 2.682, 13.231]]}, "structure_after_r2SCAN": {"cell_angstrom": [10.5, 10.5, 29.0], "elements": "Si O O Si Si O O O O Si O O O Si O Si O Si O O O O Si O Si Si Si Si O O Si O O O Si Si Si Si O O O O Si O O O Si O O O O O O O O Si O O O O O O O O O Si O Si O Si O Si O O O Hf O O Hf O Hf Hf Hf O O Hf Hf O Hf O O O Hf O Hf O O O O O Hf Hf O O Hf O Hf O O O O O O Hf Hf O O Hf O O O O O Hf O Hf O O O Hf O Hf O O O Hf Hf O O Hf O O O O Ag O O Ag O Ag Ag Ag Ag Ag O Ag", "tags": "011110101110101011011100011100110011010010000101001111111101111000100001212211212121211222211211112122212211112111122122121122222212211212112121111111111111", "positions_angstrom": [[6.169, 8.598, 8.819], [7.626, 9.386, 13.702], [10.138, 2.946, 10.301], [8.345, 9.526, 10.353], [6.649, 4.707, 10.958], [3.147, 6.063, 7.06], [2.304, 5.487, 11.549], [7.966, 6.501, 6.317], [5.486, 8.046, 10.134], [6.435, 9.883, 12.727], [9.446, 4.087, 15.574], [3.481, 0.656, 8.48], [4.679, 6.201, 12.016], [1.668, 5.991, 7.75], [5.666, 0.671, 13.236], [1.436, 3.488, 6.451], [0.026, 8.266, 14.353], [7.53, 8.916, 15.27], [7.749, 8.847, 9.011], [1.064, 3.995, 14.054], [4.932, 1.493, 10.443], [0.83, 7.62, 11.732], [9.06, 3.06, 6.797], [9.16, 4.525, 7.441], [2.323, 1.757, 8.668], [9.278, 3.941, 11.26], [3.578, 5.05, 12.454], [1.981, 6.914, 10.845], [2.502, 4.258, 5.438], [5.231, 5.897, 5.66], [8.783, 6.669, 10.224], [7.821, 3.622, 10.606], [0.892, 1.212, 9.189], [1.892, 6.64, 9.23], [4.661, 7.736, 11.472], [10.108, 3.305, 14.281], [6.396, 6.218, 6.804], [1.198, 8.311, 13.197], [6.425, 4.864, 7.741], [9.197, 1.808, 7.83], [6.561, 4.613, 12.56], [5.918, 7.503, 7.66], [6.14, 3.351, 7.164], [2.119, 2.193, 7.115], [5.834, 2.175, 8.234], [2.953, 2.93, 9.602], [3.899, 4.96, 6.088], [3.16, 8.035, 10.979], [10.445, 3.09, 5.856], [4.702, 3.563, 6.415], [2.553, 7.662, 13.745], [3.838, 3.473, 12.024], [9.672, 5.495, 10.952], [9.367, 3.596, 12.829], [5.317, 8.678, 12.601], [4.285, 3.004, 10.553], [5.331, 4.182, 10.138], [9.221, 0.365, 10.009], [7.493, 2.953, 6.282], [3.498, 4.876, 14.048], [7.242, 6.137, 10.412], [8.994, 8.141, 10.938], [10.161, 1.703, 14.476], [9.209, 6.753, 8.648], [0.376, 6.528, 6.83], [5.028, 0.92, 8.898], [7.163, 10.093, 11.285], [9.854, 1.72, 9.313], [5.696, 10.062, 8.398], [9.309, 6.097, 7.2], [1.32, 4.409, 7.811], [2.412, 4.062, 14.97], [7.513, 9.707, 21.661], [7.683, 2.866, 17.647], [2.26, 1.972, 23.427], [5.764, 3.343, 21.952], [5.77, 2.989, 19.858], [0.362, 8.055, 17.655], [4.015, 5.927, 23.054], [4.212, 8.102, 17.571], [2.263, 3.342, 21.954], [2.311, 1.164, 16.879], [9.263, 8.594, 21.954], [0.342, 0.258, 17.047], [5.766, 4.782, 23.478], [5.55, 9.541, 17.777], [0.739, 7.092, 19.346], [7.512, 7.182, 21.47], [0.515, 5.928, 23.054], [0.51, 7.18, 21.47], [9.263, 7.223, 23.428], [5.694, 8.517, 19.805], [0.141, 10.328, 14.981], [5.765, 10.032, 23.477], [2.096, 4.281, 18.202], [0.689, 2.792, 17.67], [8.209, 5.728, 18.168], [9.3, 3.144, 19.726], [2.26, 7.222, 23.43], [1.107, 9.956, 13.034], [2.262, 8.592, 21.956], [7.515, 5.928, 23.054], [4.008, 7.18, 21.471], [9.358, 8.136, 19.76], [0.513, 0.679, 23.052], [0.513, 9.706, 21.664], [0.464, 1.716, 19.402], [2.585, 5.922, 19.164], [8.836, 9.673, 15.952], [2.269, 8.331, 19.872], [0.509, 1.93, 21.468], [2.228, 4.989, 16.284], [7.51, 8.682, 17.992], [9.244, 4.139, 17.688], [7.372, 7.121, 19.295], [9.263, 10.032, 23.478], [4.007, 1.93, 21.468], [7.508, 1.915, 19.357], [0.515, 4.458, 21.665], [2.264, 10.031, 23.478], [3.684, 2.994, 17.884], [5.761, 1.973, 23.423], [2.068, 3.178, 19.922], [4.076, 7.224, 19.349], [2.266, 4.78, 23.479], [4.014, 0.679, 23.052], [9.26, 1.973, 23.424], [4.014, 4.457, 21.664], [5.761, 7.223, 23.426], [9.264, 3.344, 21.952], [4.112, 0.458, 17.478], [7.514, 0.68, 23.051], [4.013, 9.706, 21.664], [2.124, -0.142, 15.393], [0.277, 5.275, 18.511], [5.763, 8.594, 21.953], [4.188, 1.699, 19.282], [7.509, 1.932, 21.467], [6.011, 0.596, 19.075], [9.448, 9.432, 17.953], [9.264, 4.782, 23.478], [7.592, 7.334, 15.444], [7.514, 4.459, 21.662], [9.208, 0.546, 19.212], [1.288, 0.317, 11.185], [2.744, 2.548, 15.405], [2.198, 0.826, 19.023], [4.209, 8.397, 15.014], [5.679, 6.03, 19.147], [1.885, 7.314, 16.092], [6.992, 6.011, 14.013], [3.692, 0.514, 14.026], [5.727, 4.317, 17.665], [9.732, 6.347, 15.202], [6.142, 9.551, 15.85], [6.345, 2.62, 13.201]]}, "run_times": ["melt and quench of 2 cells with the learned potential PET-MAD, 64 runs (156 atoms): 2,082 to 5,046 s each on 4 vCPUs (AMD EPYC, Intel Xeon).", "r²SCAN relaxation, 124 runs (156 atoms): 103 to 966 s each on 16 vCPUs (AMD EPYC, Intel Xeon).", "HSE06 single point, 4 runs (156 atoms): 426 to 676 s each on 16 vCPUs (AMD EPYC, Intel Xeon)."]}